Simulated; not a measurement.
{"formula": "HgCd2S3", "space_group": "Cc", "property": "point defect", "of": {"defect": "N on S's site", "site": ["S", "4a", 0.3739, 0.2483, 0.6266]}, "method": {"name": "r²SCAN+rVV10 supercell at one k-point, searched from several starting structures in PBEsol, corrected for its size, and set against HSE06's band edges", "program": "VASP 6.6.1, with our DFT code for the band edges and the permittivity, and pydefect 0.10.1 for the correction", "known_error": "Twenty-four acceptors' levels were 0.26 eV from measured ones on average, and mostly too deep; formation energies were 0.5 eV off for Schottky and Frenkel pairs, nearly all in halides, and a like calculation of neutral oxygen vacancies was 0.8 eV off."}, "notes": ["Charges from +3 to −1 were calculated, in a supercell of 48 atoms whose images lie 11.0 Å apart. There, at one mean-value k-point, away from Γ, VASP relaxed 18 defect structures with PBEsol, and then, with r²SCAN+rVV10, the best at each charge that the defect held. A relaxation stops, often at its first step in the second functional, once it is predicted to gain under 4 meV more in the first or 8 meV in the second, and that gain is counted. One that runs out of steps may have up to 50 meV left. The size correction (after Kumagai and Oba) uses a static permittivity of 11.8 to 12.6 by axis. Of three sites it is on the one that is lowest at a charge of −1, by 0.01 and 0.01 eV in PBEsol. Its other charges were started only there, and on another site its levels may differ.", "N₂ is taken as no richer than at 1000 K and 1 bar, and all else is at 0 K.", "The remaining notes are on the crystal's structure and ground state.", "Without spin–orbit coupling, a narrow gap in r²SCAN+rVV10 of a compound of Sb, Te, Hg or Tl can be too wide as well as too narrow."], "caution": "Some of these results are doubtful; see the notes after them.", "structure": {"cell": {"a": 7.182, "b": 12.436, "c": 7.188, "beta": 109.53}, "sites": [["Hg", "4a", 0, 0.0841, 0], ["Cd", "4a", 0.0001, 0.25, 0.5002], ["Cd", "4a", 0.4985, 0.0829, 0.5002], ["S", "4a", 0.3729, 0.4159, 0.123], ["S", "4a", 0.3739, 0.2483, 0.6266], ["S", "4a", 0.3774, 0.0837, 0.1266]], "relaxed_in": "r²SCAN+rVV10", "starting_structure": "a calculated one from the Alexandria database"}, "values": {"host_band_gap_eV": 1.52, "stable_charges": null, "transition_levels": [{"charges": "+3/+2", "above_valence_band_eV": 0.28, "below_conduction_band_eV": 1.24}, {"charges": "+2/+1", "above_valence_band_eV": null, "below_conduction_band_eV": null}, {"charges": "+1/-1", "above_valence_band_eV": null, "below_conduction_band_eV": null}], "formation_energy_with_fermi_level_at_valence_band_top_eV": {"+3": 3.36, "+2": 3.65, "+1": null, "-1": 4.78}, "formation_energy_with_fermi_level_in_mid_gap_eV": null, "growth_for_these_energies": {"favours_the_defect": "most", "chemical_potentials_from_elements_at_0_K_eV": {"N": -1.03, "S": -0.48}, "in_equilibrium_with": ["the phases into which the crystal would decompose, in its place", "elemental Hg", "N₂ gas at 1000 K and 1 bar", "solid CdS from the Materials Project"]}, "unpaired_electrons": {"+3": 2, "+2": 1, "+1": 0, "-1": 0}}, "ground_state": {"method": "r²SCAN+rVV10", "program": "our DFT code", "energy_above_hull_meV_per_atom": 18, "magnetic_order": "none"}, "notes_on_the_results": {"notes": ["Aligned by the mean electrostatic potential, HSE06's valence-band top lies 0.35 eV below r²SCAN+rVV10's, and its conduction-band bottom 0.28 eV above r²SCAN+rVV10's, whose gap is 0.89 eV with the supercell's settings. These values leave out spin–orbit coupling, which hardly changes the ground state's gap. Unless it is said below, a deep level stays put while those edges move, so its depth changes by that edge's shift.", "At a charge of −1, it has 1 Hg at 2.16 Å and 3 Cd at 2.17 Å, where S had 3 Cd at 2.53 Å and 1 Hg at 2.56 Å. At a charge of +2, with one unpaired electron and 72% of the atoms' spin on one N, it has 1 S at 1.64 Å and 2 Cd at 2.26 Å, where S had 3 Cd at 2.53 Å and 1 Hg at 2.56 Å (of which 1 Hg is now 4.48 Å away and 1 Cd is now 3.07 Å away), and lies 1.3 Å off the site, and one S atom has moved 1.6 Å towards the defect's site. At a charge of +3, with two unpaired electrons and 83% of the atoms' spin on one N and one S, it has 1 S at 1.57 Å and 2 Cd at 2.34 Å, where S had 3 Cd at 2.53 Å and 1 Hg at 2.56 Å (of which 1 Hg is now 4.08 Å away and 1 Cd is now 3.27 Å away), and lies 1.0 Å off the site, and one S atom has moved 1.9 Å towards the defect's site.", "At a charge of +1 it or the atoms near it can rearrange, but the best such structure that was found misses being stable by 0.18 eV where it comes nearest: it has 1 S at 1.76 Å and 3 Cd at 2.25 Å, where S had 3 Cd at 2.53 Å and 1 Hg at 2.56 Å (of which 1 Hg is now 4.32 Å away), and lies 1.2 Å off the site, and one S atom has moved 1.3 Å towards the defect's site.", "These energies put the crystal 18 meV per atom above its competing phases of other formulas, which is within the functional's error, so it is taken as level with them, which narrows the chemical potentials' range or fixes them.", "The following capture's numbers are only for information, and aren't settled, since one of its two states is never stable. At a charge of 0 the defect can capture an electron from the conduction-band bottom, which frees 1.36 eV. The atoms then move, by 3.9 amu^½ Å in mass-weighted distance, and give 0.73 eV to phonons, so the emission peaks at 0.63 eV. Of that relaxation, 0.14 eV is the correction for the cell's size, mostly for the ions' polarisation beyond it. The motion and its forces are only those within the cell. By the forces that set off that motion, the phonons' mean energy is 22 meV, and so the Huang–Rhys factor is 33. That makes the band 0.30 eV wide at half its height in the cold, and 0.47 eV at 300 K. The two states' parabolas cross 0.13 eV up, which is the classical barrier to capture without light. Any error in HSE06's gap passes into these energies. This capture is at the level (0/−1), 0.16 eV above the valence-band top and 1.36 eV below the conduction-band bottom. That isn't among the levels above, since the state at a charge of 0 misses being stable by 0.22 eV where it comes nearest. In that state the hole traps itself. 43% of its orbital is on one N, with 8% on one Cd nearby. The N's bond to Hg, of 2.16 Å, lengthens by 0.09 Å, and its 3 bonds to Cd, of 2.17 Å, lengthen by between 0.12 and 0.25 Å.", "That near the valence-band top, and at so high a charge, (+3/+2) may not lie in the gap at all, given the error of the correction for the cell's size.", "The closed shell at a charge of +1 came out unstable beside a stable open one, from whose structure it wasn't started. So a lower form or spin of it may have been missed, and its energy and levels aren't settled. That charge may be the lowest in mid-gap, so the energy there isn't settled.", "These numbers aren't settled, and are only for information. The charges that came out stable are +3, +2 and −1. With the Fermi level at the valence-band top, the formation energy came out at 4.20 eV at a charge of +1. Counted from the valence-band top, the runs put the level (+2/−1) at 0.38 eV. In mid-gap the formation energy came out at 4.02 eV.", "With the Fermi level at the valence-band top, the formation energy is 4.62 eV at a charge of 0. By these runs that charge is never stable.", "The level (+3/+2) lies inside r²SCAN's own valence band, and would leave the gap if it moved with that edge to HSE06's. Each charge's spin was chosen in PBEsol, at a k-point that splits degenerate levels, so a higher one may be the true one. Only the nearest neighbours are listed, so longer bonds may be left out."]}, "run_times": {"this_property": ["Our DFT code, r²SCAN single point, 2 runs (12 atoms): 10 s (32 k-points) and 32 s (135 k-points) on 4 vCPUs (AMD EPYC).", "Our DFT code, r²SCAN single point with band energies (12 atoms, 84 k-points, bands at 150 k-points): 22 s on 16 vCPUs (AMD EPYC).", "Our DFT code, r²SCAN single point with band energies, 2 runs (12 atoms): 18 s (4×4×4 k-mesh, bands at 4 k-points) and 33 s (84 k-points, bands at 5 k-points) on 4 vCPUs (AMD EPYC).", "Our DFT code, HSE06 single point (12 atoms, 63 k-points): 2.4 min on 16 vCPUs (AMD EPYC).", "Our DFT code, r²SCAN DFPT Γ-point phonons, permittivity and Born charges with their ground state (12 atoms, 84 k-points, 288-point k-mesh for the density and further k-points of its own for the field's response): 5.0 min on 16 vCPUs (AMD EPYC).", "pydefect, finite-size charge corrections, 22 runs: 2 to 3 s each on 4 vCPUs, summing to 48 s.", "Its runs, timed or not, include those on the perfect crystal, and any on an element, but not those behind its hull of competing phases."]}}